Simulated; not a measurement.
{"material": "amorphous Hf₃₇La₃₁Al₂₅Ta₇ oxide", "nominal_atomic_percent": {"Al": 9.07, "Hf": 13.43, "La": 11.25, "O": 63.7, "Ta": 2.54}, "how_its_cells_were_made": "The learned potential PET-MAD-S 1.6 cooled 6 melts of about 99 atoms (starting temperature 4300 to 4500 K) at 94 to 99 K/ps, with its pressure corrected to DFT's, to 45% of their starting temperature, and then to 300 K in a few ps. VASP, in r²SCAN+rVV10 without spin, then relaxed each glass's atoms and volume at 0 K. Springs kept the hot anions from pairing. So fast a quench leaves more disorder than a real glass has, and the composition may really crystallise or unmix.", "cell": "Number 5 of 6. One cell's values scatter about the glass's.", "atoms_in_the_cell": {"Al": 8, "Hf": 13, "La": 11, "O": 62, "Ta": 3}, "structure": {"method": "A learned potential's quench, last relaxed in r²SCAN+rVV10 by our DFT code.", "cubic_cell_side_angstrom": 10.97, "positions_angstrom": {"Al": [[8.15, 7.45, 4.4], [1.68, 1.56, 1.66], [2.5, 0.55, 8.18], [5.02, 7.69, 5.47], [8.84, 5.56, 6.73], [0.08, 8.46, 5.34], [2.24, 6.65, 4.41], [2.56, 8.71, 9.92]], "Hf": [[4.3, 4.56, 3.76], [2.75, 3.2, 6.77], [8.12, 0.65, 9.22], [10.66, 3.12, 10.69], [0.16, 4.59, 4.85], [7.2, 2.45, 0.65], [5.14, 1.3, 2.95], [7.7, 4.74, 9.51], [0.3, 10.29, 10.67], [4.64, 0.14, 10.81], [3.84, 5.89, 8.22], [1.19, 0.44, 4.9], [1.62, 5.21, 1.95]], "La": [[9.45, 0.81, 2.49], [5.54, 6.22, 0.89], [6.02, 2.67, 7.1], [0.52, 5.9, 8.89], [6.08, 8.58, 8.86], [7.72, 10.38, 5.63], [8.31, 4.44, 3.02], [10.15, 2.3, 6.96], [10.52, 7.63, 1.58], [3.08, 9.32, 2.58], [3.45, 3.38, 10.57]], "O": [[7.15, 4.49, 0.56], [8.04, 9.55, 7.98], [0.07, 8.87, 7.07], [1.82, 10.17, 9.19], [6.21, 10.96, 9.56], [5.2, 8.01, 2.43], [0.74, 6.81, 5.29], [9.92, 10.54, 9.18], [7.02, 2.17, 2.7], [1.86, 7.23, 2.78], [7.73, 10.26, 3.19], [8.18, 0.75, 0.3], [3.02, 0.52, 1.28], [9.63, 3.3, 4.57], [4.04, 5.58, 10.17], [0.8, 1.08, 3.06], [1.07, 9.49, 4.31], [5.53, 9.96, 6.86], [10.41, 4.74, 6.8], [3.35, 0.39, 4.07], [9.29, 2.97, 1.29], [3.95, 6.47, 4.73], [3.62, 5.15, 1.8], [6.61, 6.35, 9.59], [1.49, 3.28, 1.3], [5.26, 1.94, 0.71], [8.05, 7.45, 2.62], [10.68, 5.34, 2.95], [9.6, 4.82, 9.98], [4.24, 3.82, 8.26], [0.45, 1.2, 0.35], [7.02, 2.72, 9.53], [2.09, 4.89, 4.03], [1.25, 3.86, 9.67], [1.64, 8.9, 0.48], [4.38, 3.65, 5.57], [5.0, 7.13, 7.17], [2.38, 10.64, 6.53], [0.76, 6.04, 0.41], [3.51, 1.16, 9.57], [3.96, 1.41, 7.02], [10.24, 0.47, 5.4], [6.67, 8.1, 5.04], [1.22, 2.83, 5.41], [4.21, 9.13, 10.37], [6.07, 5.1, 3.19], [2.26, 5.12, 7.21], [10.21, 9.86, 1.35], [2.51, 7.33, 8.87], [3.94, 2.78, 2.94], [5.37, 10.5, 1.85], [9.37, 8.57, 4.9], [9.1, 6.93, 7.85], [7.95, 1.24, 7.23], [8.6, 5.89, 5.04], [5.75, 0.85, 4.93], [10.49, 8.16, 9.95], [4.01, 9.03, 4.92], [7.69, 4.46, 7.46], [9.65, 2.15, 9.3], [7.03, 8.66, 0.33], [1.45, 1.89, 7.77]], "Ta": [[9.73, 8.7, 8.32], [6.76, 9.01, 2.09], [4.22, 10.79, 5.78]]}}, "density": {"method": "The volume that VASP's r²SCAN+rVV10 gave after the learned potential's quench.", "known_error": "It was 4% from the measured density (root mean square) in 45 oxide glasses and dense films.", "g_per_cm3": 7.04}, "thermal_conductivity": {"method": "Calculated by the harmonic theory of Allen and Feldman, in r²SCAN+rVV10 without spin, by our plane-wave PAW DFT code. That relaxed the cell's atoms again at its volume, to 0.003 eV/Å, and found its force constants by perturbation theory, at 500 eV and Γ. They were interpolated to 4×4×4 wavevectors, with the long-ranged forces of the Born charges. A mode's diffusivity sums its couplings to the others by the heat flux, and we gave that sum's delta function a Gaussian's standard deviation of 1.1 meV, which is four spacings of the lower half of the modes. The modes have Bose–Einstein statistics, and the structure is frozen at every temperature. Anharmonicity, the long free paths of sound waves, any electrons' heat and a film's interfaces are left out.", "known_error": "It usually reads low, and it failed its check on films. For about 55 bulk oxide glasses at room temperature, it gave a median 0.8 of the measured value, and 0.65 to 1.1 for eight in ten. About a quarter of those were measured as diffusivities, which we multiplied by our own heat capacities. For 19 oxide and nitride films the median was 0.8 too, but that range was 0.5 to 1.6, and it predicted the changes between one laboratory's films no better than assuming none. In–Zn and In–Ga–Zn oxides read 0.45 to 0.75, and no oxide of Hf or Zr could be checked. Other temperatures are nearly unchecked, and the cold values can be much lower still, as Si₃N₄'s was at 100 K.", "at_300_k_w_per_m_k": 0.74, "along_x_y_and_z_at_300_k_w_per_m_k": [0.751, 0.755, 0.714], "by_temperature_w_per_m_k": {"100 K": 0.377, "150 K": 0.514, "200 K": 0.614, "250 K": 0.688, "300 K": 0.74, "400 K": 0.806, "500 K": 0.844, "600 K": 0.866}}, "dielectric_response": {"method": "Perturbation theory in r²SCAN+rVV10 by our DFT code, on a shifted 2×2×2 mesh, with the ions' part from the harmonic modes at Γ. One soft mode can dominate that part in a cell.", "known_error": "These weren't themselves checked against measurements. In 356 oxide cells both constants were a median 2% above those of a method in VASP, whose static constant erred by about 25% against measured oxides. That one was 1.6 to 1.8 times too high for five of nine films with much La or Zr, and only 0.4 to 0.6 of the four highest measured constants, those of Nb₂O₅, SrTa₂O₆, LaLuO₃ and a bismuth borate.", "electronic_dielectric_constant": 3.93, "static_dielectric_constant": 17.1, "mean_born_charges_e": {"Al": 2.88, "Hf": 4.71, "La": 4.22, "O": -2.36, "Ta": 5.16}}, "run_times": ["r²SCAN+rVV10 relaxation, perturbation theory with a field and Allen–Feldman sums in our DFT code (97 atoms): 723 s on 16 vCPUs (AMD EPYC)."]}